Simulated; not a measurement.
{"formula": "BaAl4O7", "space_group": "Pmn2_1", "property": "piezoelectric response", "method": {"name": "r²SCAN, from the Berry phases and stresses of strained cells, the Born charges and the vibrations at Γ, at 0 K", "program": "dft", "known_error": "In our tests of r²SCAN on three crystals like wurtzite, d₃₃ was 2 to 20% from the measured one, and a soft crystal's coefficients, or those whose electrons' and atoms' parts largely cancel, can be much further off."}, "notes": ["The coefficients are the independent ones of one domain, in Voigt's notation, with x along a and y in the plane of a and b. e is for a held strain, and d for a free crystal. Both change sign in the inverted crystal.", "The remaining notes are on the crystal's structure and ground state.", "The gap in r²SCAN is typically 20 to 30% too narrow, by our tests."], "caution": "Some of these results are doubtful; see the notes after them.", "structure": {"cell": {"a": 12.823, "b": 5.151, "c": 4.902}, "sites": [["Ba", "2a", 0, 0.1774, 0], ["Al", "4b", 0.1188, 0.6794, 0.4802], ["Al", "4b", 0.2495, 0.1781, 0.4708], ["O", "2a", 0, 0.7966, 0.3668], ["O", "4b", 0.1324, 0.735, 0.8288], ["O", "4b", 0.1365, 0.3515, 0.4076], ["O", "4b", 0.2232, 0.8641, 0.3259]], "relaxed_in": "r²SCAN", "starting_structure": "a calculated one from the Alexandria database"}, "values": {"largest_longitudinal_e_C_per_m2": 1.8, "largest_longitudinal_d_pC_per_N": 16.4, "largest_shear_d_pC_per_N": 12.0, "size_of_hydrostatic_d_pC_per_N": 18.0, "largest_longitudinal_g_mV_m_per_N": 137, "largest_thickness_coupling_k2_percent": 24.9, "largest_shear_thickness_coupling_k2_percent": 5.3, "largest_clamped_film_e31f_C_per_m2": 0.54, "largest_harvesting_figure_GPa": 3.2, "e_C_per_m2": {"e15": 0.15, "e24": 0.42, "e31": 0.38, "e32": 0.26, "e33": 1.8}, "d_pC_per_N": {"d15": 3.5, "d24": 11.1, "d31": 1.7, "d32": -0.1, "d33": 16.4}, "elastic_constants_GPa": {"C11": 107, "C12": 22.0, "C13": 12.5, "C22": 106, "C23": 14.6, "C33": 108, "C44": 38.0, "C55": 42.8, "C66": 30.4}}, "ground_state": {"method": "r²SCAN", "program": "dft", "energy_above_hull_meV_per_atom": 38, "magnetic_order": "none"}, "notes_on_the_results": {"notes": ["The longitudinal e is largest in size along c, at +1.80 C/m². Of that, −0.26 comes from the electrons with the atoms held, and +2.06 from the atoms' shifts, to which the vibration at 89 cm⁻¹ (62% Ba, 23% O and 16% Al, by kinetic energy) gives +1.15.", "A plate's most nearly longitudinal thickness vibration has a coupling k² of up to 24.9%, with the plate's normal along c. Along it, the static permittivity with the cell held is 10.1, and the stiffness against stretching is 108 GPa. A shear thickness vibration's k² is up to 5.3%, with the normal along (x, y, z) = (0.00, 0.87, 0.49). Its motion is along (x, y, z) = (0.00, −0.49, 0.87), with an e of 0.51 C/m² in size and a stiffness at zero field of 43.9 GPa. The static permittivity along that normal is 12.2.", "In a film that its substrate holds in the plane, the transverse coefficient e₃₁,f, which is the charge on its faces for a stretch in the plane, is up to 0.54 C/m² in size, with the film's normal along (x, y, z) = (0.79, 0.00, 0.61). With that normal, e₃₁,f is +0.54 C/m² for a stretch along (x, y, z) = (−0.61, 0.00, 0.79), against +0.07 for one across that. Of the +0.54, −0.16 comes from the electrons with the atoms held, and +0.70 from the atoms' shifts, to which the vibration at 89 cm⁻¹ (62% Ba, 23% O and 16% Al, by kinetic energy) gives +0.54. The harvesting figure e₃₁,f²/ε is up to 3.2 GPa, with the normal along (x, y, z) = (0.82, 0.00, 0.57), where e₃₁,f is 0.53 C/m² in size and the film's relative permittivity is 10.2.", "In size, the largest longitudinal d is 16.4 pC/N, along c. The largest voltage coefficient g of a plate with electrodes on its faces, which is d over the free crystal's permittivity, both along its normal, is 137 mV m/N, along c. The largest shear coefficient of any cut is 12.0 pC/N in size, with the field along (x, y, z) = (0.00, 0.82, 0.57), and the shear in a plane that contains the field. The hydrostatic coefficient, which is the polarisation that an equal pressure on all sides gives, is 18.0 pC/N in size. For a field along the polar axis, in whichever sense gives the larger result, the least of the three principal strain coefficients is −0.1 pC/N. That is no further from zero than its error of 0.8 pC/N, so its sign isn't settled.", "The remaining notes are on the crystal's structure and ground state.", "Another structure of this formula, one built by analogy with a form of SrAl₄O₇, in space group C2/c, lies 21 meV per atom below the crystal."]}, "run_times": {"this_property": ["r²SCAN DFPT Γ-point phonons, permittivity and Born charges with their ground state (24 atoms, 32 k-points, further k-points of its own for the field's response): 64 s on 16 vCPUs (AMD EPYC).", "r²SCAN single point with Berry-phase polarisation, 7 runs (24 atoms, 50 k-points): 23 to 32 s each on 4 vCPUs (AMD EPYC), summing to 3.1 min.", "Together these used 29 vCPU-minutes."]}}